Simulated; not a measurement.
{"formula": "YAu2Sn", "space_group": "Fm-3m", "property": "Bader charges", "method": {"name": "r²SCAN, with Bader's analysis of the density", "program": "our DFT code", "known_error": "In our tests on over 100 crystals, our DFT code's and VASP's mean charges of an element differed by 0.01 e in the median, and by about 0.3 e at most, in perchlorates, where our DFT code's match a calculation with all the electrons."}, "notes": ["A Bader charge is not an oxidation state: in a salt it's usually smaller, and in an alloy it also counts how the atoms share the space.", "Our own script averages the atoms' charges, and gives any maximum of the density on a bond between two like atoms of a non-metal or metalloid to those atoms.", "Electrons between the atoms, as in an electride, count as an atom's unless the density has a maximum there.", "The values leave out spin–orbit coupling."], "values": {"mean_charges_e": {"Y": 1.79, "Au": -1.04, "Sn": 0.28}, "mean_basin_volumes_Å3": {"Y": 14.6, "Au": 24.8, "Sn": 21.5}}, "structure": {"cell": {"a": 6.999}, "sites": [["Y", "4a", 0, 0, 0], ["Au", "8c", 0.25, 0.25, 0.25], ["Sn", "4b", 0.5, 0.5, 0.5]], "relaxed_in": "r²SCAN", "starting_structure": "a calculated one from the Materials Project"}, "ground_state": {"method": "r²SCAN", "program": "our DFT code", "energy_above_hull_meV_per_atom": 55, "magnetic_order": "none"}, "run_times": {"this_property": ["Our DFT code, r²SCAN single point with Bader charges (4 atoms, 14×14×14 k-mesh): 10 s on 4 vCPUs (AMD EPYC)."]}}